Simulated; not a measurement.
{"formula": "Ba13Sn8Si6As22", "space_group": "I-42m", "property": "point defect", "of": {"defect": "Al on Si's site", "site": ["Si", "8i", 0.0846, 0.0846, 0.5994]}, "method": {"name": "HSE06 supercell at one k-point, with the atoms held where r²SCAN+rVV10 left them after a search in PBEsol, and corrected for its size", "program": "VASP 6.6.1, with our DFT code for the band gap and the permittivities, and pydefect 0.10.1 for the correction"}, "notes": ["Only the nearest neighbours are listed, so longer bonds may be left out.", "A shallow level's depth isn't the hybrid's own, since the model takes its mass and permittivity from the study in r²SCAN."], "caution": "Some of these results are doubtful; see the notes after them.", "values": {"host_band_gap_eV": 1.18, "stable_charges": [0, -1], "transition_levels": [{"charges": "0/-1", "above_valence_band_eV": 0.03, "below_conduction_band_eV": 1.15, "kind": "shallow acceptor"}]}, "structure": {"cell": {"a": 14.488, "c": 13.624}, "sites": [["Ba", "2a", 0, 0, 0], ["Ba", "8i", 0.1675, 0.1675, 0.326], ["Ba", "16j", 0.1255, 0.367, 0.5844], ["Sn", "16j", 0.0497, 0.2279, 0.8334], ["Si", "4d", 0, 0.5, 0.25], ["Si", "8i", 0.0846, 0.0846, 0.5994], ["As", "4e", 0, 0, 0.2844], ["As", "8g", 0.1868, 0, 0.5], ["As", "8i", 0.1695, 0.1695, 0.9738], ["As", "8i", 0.1791, 0.1791, 0.6981], ["As", "16j", 0.0922, 0.3982, 0.3444]], "relaxed_in": "r²SCAN+rVV10", "starting_structure": "a measured one from the Crystallography Open Database"}, "ground_state": {"method": "r²SCAN+rVV10", "program": "our DFT code", "energy_above_hull_meV_per_atom": 0, "magnetic_order": "none"}, "notes_on_the_results": {"notes": ["Charges from +1 to −1 were calculated, in a supercell of 49 atoms whose images lie 12.3 Å apart. There, at one mean-value k-point, away from Γ, VASP relaxed eleven defect structures with PBEsol, and then, with r²SCAN+rVV10, the best at each charge that the defect held. A relaxation stops, often at its first step in the second functional, once it is predicted to gain under 4 meV more in the first or 8 meV in the second, and that gain is counted. One that runs out of steps may have up to 50 meV left. The size correction (after Kumagai and Oba) uses a static permittivity taken as 20 to 23 by axis. In our DFT code's perturbation theory with r²SCAN a polar vibration is too near zero in frequency to fix the permittivity, and that vibration is taken as real and very soft. Of two sites it is on the one that is lowest at a charge of −1, by 0.10 eV in PBEsol. Its other charges were started only there, and on another site its levels may differ.", "VASP then ran HSE06 on three of the defect's structures and on the perfect cell, with the atoms held. Those are the states that were stable in r²SCAN or might become so, and the hybrid hasn't tested any other charge. The valence-band top is the perfect cell's highest level, moved by r²SCAN's step from its k-point to the true top, and the gap of 1.2 eV is HSE06's by our DFT code. These values leave out spin–orbit coupling, which narrows the ground state's gap by 0.02 eV.", "As the Fermi level rises through the gap, the defect's charge goes from 0 to −1. (0/−1) is shallow: no deeper state of its hole was found, and a hydrogen-like model with a calculated band mass of 0.93 free-electron masses binds it by roughly 0.029 eV. No positive state was found to be stable in the gap (though the crossing (+1/−1) lies only 0.06 eV inside the valence band).", "Counting from the valence-band top, the study from r²SCAN+rVV10's energies, in the same gap, has (0/−1) shallow, about 0.029 eV from the valence-band top by a hydrogen-like model.", "At a charge of −1, it has 4 As at 2.44 Å, where Si had 4 As at 2.35 Å.", "In HSE06 some of the charge is in a band at a charge of 0, so that state is left out.", "These further numbers aren't settled. A state at a charge of 0 isn't counted, since some of the charge is in a band. If it is counted, then by HSE06's own states, at +1, 0 and −1, (0/−1) lies 0.12 eV above the valence-band top. The energy of so spread a hole depends on the cell. At its one k-point, the perfect crystal's highest filled level lies 0.10 eV below the valence-band top, and the hole gains up to 0.09 eV by exchange with itself.", "The remaining notes are on the crystal's structure and ground state.", "At its size, the gap in r²SCAN+rVV10 is typically 20 to 40% too narrow, by our tests, and can be under half the real one."], "on_the_method": {"known_error": "Only two deep acceptors' levels were checked, which were 0.06 and 0.13 eV deeper than measured."}}, "run_times": {"this_property": ["Our DFT code, r²SCAN single point (49 atoms, 2×2×2 k-mesh): 42 s on 4 vCPUs (AMD EPYC).", "Our DFT code, r²SCAN single point (49 atoms, 3×3×3 k-mesh): 23 s on 16 vCPUs (AMD EPYC).", "Our DFT code, r²SCAN single point with band energies, 4 runs (49 atoms): from 41 s (3×3×3 k-mesh, bands at 4 k-points) to 87 s (2×2×2 k-mesh, bands at 30 k-points) on 16 vCPUs, summing to 4.3 min.", "Our DFT code, HSE06 single point with band energies (49 atoms, 4 k-points, bands at 1 k-point): 15 min on 32 vCPUs (Intel Xeon).", "Our DFT code, r²SCAN DFPT Γ-point phonons, permittivity and Born charges with their ground state (49 atoms, 3×3×3 k-mesh, further k-points of its own for the field's response): 40 min on 16 vCPUs (Intel Xeon).", "Our DFT code, r²SCAN DFPT Γ-point phonons with their ground state (49 atoms, 4×4×4 k-mesh): 44 min on 16 vCPUs (Intel Xeon).", "pydefect, finite-size charge corrections, 12 runs: 2 s each on 4 vCPUs (AMD EPYC), summing to 24 s.", "Its runs, timed or not, include those on the perfect crystal, and the semilocal search for the defect's structures."]}}